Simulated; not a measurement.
{"material": "Al0.75Sc0.25N with Lu on 2.08% of the cation sites, stress-free", "series": ["Al0.75Sc0.25N with 1 X on cation sites, in a cell of 48 formula units, stress-free: the element X changes", "Wurtzites with 1 Lu on cation sites, in a cell of 48 formula units, stress-free: the host changes", "Al0.75Sc0.25N with n Lu on cation sites, in a cell of 48 formula units, stress-free: the number n changes"], "method": "Plane-wave PAW DFT in our DFT code, with static nuclei, in a neutral periodic cell of 48 formula units, Al35Sc12LuN48. Structures were searched with the learned potential PET-MAD, which also proposed the steps, and relaxed on r²SCAN+rVV10's forces at the k-point (¼, ¼, ¼). Values in r²SCAN, PBEsol and LDA are each relaxed again in that functional, on its own lattice, and HSE06's are single points on the r²SCAN+rVV10 structures. Energies, gaps and charges are taken on four k-points that include Γ, after a search for lower electronic states, which also tries spin in the main method, and in the others if the gap is narrow. A gap is between the last filled and the first empty level there, a defect's included. The smooth cutoff is centred at 570 eV, or 510 eV in HSE06. The cell's size and c/a are free, and it keeps its hexagonal shape. The cations are in one fixed quasi-random arrangement. Coordinations are Hoppe's effective ones, with their weighted bond lengths. The dopants' and vacancies' sites aren't searched again in the reversed state, so it can differ in energy. Uniform reversal is a climbing elastic band on which the columns of atoms along c are held in step. The atoms are otherwise free. A barrier is its top over the starting state. That top wasn't tested for a second unstable direction, so a lower way may lie beside it. The polarisation is half the charge that a reversal moves along c, by Berry phases. Those phases, and the images' and the reversed state's energies, are at (¼, ¼, ¼). The steepest slope is the field along c at which the band's own path would run downhill throughout. Nothing is relaxed in a field, so it only estimates the intrinsic coercive field. Real films switch by nuclei and moving walls, at lower fields. The free path holds no atoms, and its barrier depends on the cell's size. It was searched with PET-MAD, on which its way between the saddles rests. The other methods have only the saddle that is highest in the main one.", "known_errors": ["The checks against measurements give mean differences, for r²SCAN+rVV10 unless another method is named. Our marks were set beforehand. A value's is in brackets, and changes between compositions or stresses have to be within 50% of their size, with 80% going the right way.", "The polarisation, against the remanent one of AlScN, AlBN, AlYN, AlGdN, GaScN and ZnMgO films: 7% off on 15 values (mark 10%); the changes are 37% off; 6 of 6 go the right way. This met our marks.", "The steepest slope of a uniform reversal's energy against its polarisation, in stress-free cells, against alloy films' coercive fields: 4.0 times as large on 9 values (mark 50%). This missed our marks. In clamped AlScN it's 6 times. Films switch by nuclei and moving walls.", "That slope's relative changes, against those of coercive fields: the changes are 39% off; 12 of 14 go the right way. This met our marks.", "Barriers have no measured values. Other dopants weren't checked, nor the effects of vacancies.", "VASP's r²SCAN+rVV10 differs by 1% on 6 barriers (of 228 meV per formula unit on average).", "In undoped crystals, on 24 barriers (of 409 meV per formula unit on average), the differences from the RPA are 3% for r²SCAN+rVV10, 4% for r²SCAN, 8% for PBEsol, 4% for LDA and 2% for HSE06.", "The free path is searched twice, the second time harder, and the lower sound one is kept. ", "Our DFT code warns that the Berry phases' mesh is coarse, but 2×2×4 k-points changed 7 polarisations by 0.2% at most.", "Another quasi-random arrangement of the dopants changed 12 uniform barriers by 4% on average, and 19 meV per formula unit at most."], "starting_state": {"r²SCAN+rVV10": {"a_A": 3.231, "c_A": 5.012, "c_over_a": 1.551, "mean_u": 0.3912, "least_and_most_buckling_of_a_column_A": [0.33, 0.63], "volume_per_cation_site_A3": 22.66, "by_element": {"Al": {"coordination": 4.0, "bond_A": 1.904, "bader_charge_e": 2.5}, "Sc": {"coordination": 4.0, "bond_A": 2.074, "bader_charge_e": 1.88}, "Lu": {"coordination": 4.0, "bond_A": 2.134, "bader_charge_e": 1.91}, "N": {"coordination": 3.8, "bond_A": 1.934, "bader_charge_e": -2.33}}}, "gap_eV": {"r²SCAN+rVV10": 3.92, "HSE06": 4.79}}, "uniform_reversal": {"by the layered hexagonal structure": {"motion": "Each buckled layer flattens, and buckles the other way.", "barrier_meV_per_formula_unit": {"r²SCAN+rVV10": 118.6, "r²SCAN": 128.0, "PBEsol": 86.4, "LDA": 80.9, "HSE06": 117.2}, "polarisation_uC_per_cm2": {"r²SCAN+rVV10": 116.1, "r²SCAN": 116.4, "PBEsol": 114.7, "LDA": 115.7}, "steepest_slope_as_a_field_there_and_back_MV_per_cm": {"r²SCAN+rVV10": [17.2, 16.3], "r²SCAN": [18.4, 17.5], "PBEsol": [13.3, 12.7], "LDA": [12.9, 12.3]}, "reversed_state's_energy_meV_per_formula_unit": {"r²SCAN+rVV10": 7.6, "r²SCAN": 7.4, "PBEsol": 6.5, "LDA": 7.0}, "r²SCAN+rVV10": {"anions'_mean_travel_against_the_cations_A": 1.095, "effective_charge_of_an_anion_over_that_travel_e": -3.0, "images": {"charge_switched_uC_per_cm2": [0.0, 7.6, 18.0, 33.0, 54.1, 82.3, 120.1, 150.7, 178.6, 199.4, 214.2, 224.5, 232.2], "energy_meV_per_formula_unit": [0.0, 8.4, 31.7, 67.1, 102.2, 116.9, 112.6, 118.2, 104.0, 71.0, 37.7, 15.7, 7.6], "largest_force_left_eV_per_A": 0.05}}, "top": {"r²SCAN+rVV10": {"a_A": 3.381, "c_A": 4.366, "c_over_a": 1.291, "mean_u": 0.5302, "least_and_most_buckling_of_a_column_A": [-0.15, -0.09], "volume_per_cation_site_A3": 21.61, "by_element": {"Al": {"coordination": 4.2, "bond_A": 1.947, "bader_charge_e": 2.51}, "Sc": {"coordination": 4.7, "bond_A": 2.1, "bader_charge_e": 1.88}, "Lu": {"coordination": 4.8, "bond_A": 2.155, "bader_charge_e": 1.92}, "N": {"coordination": 4.2, "bond_A": 1.98, "bader_charge_e": -2.34}}}, "gap_eV": {"r²SCAN+rVV10": 2.26, "HSE06": 3.11}}}}, "lowest_free_path_found": {"search": "PET-MAD relaxed 10 paths, towards 1 reversed state. The one that was kept, by its r²SCAN+rVV10 top, began as the route by the layered hexagonal structure, taken by single columns. It has 20 high summits in PET-MAD, of which r²SCAN+rVV10 refined 1.", "barrier_meV_per_formula_unit": {"r²SCAN+rVV10": 75.3, "r²SCAN": 72.4, "PBEsol": 71.5, "LDA": 74.5, "HSE06": 71.1}, "r²SCAN+rVV10": {"barrier_eV_per_cell": 3.61, "barrier_over_the_lowest_uniform_one": 0.63, "columns_at_the_top": {"under a fifth of the way": 14, "on their way": 1, "over four fifths of the way": 9}}, "top": {"r²SCAN+rVV10": {"a_A": 3.251, "c_A": 5.022, "c_over_a": 1.545, "mean_u": 0.4746, "least_and_most_buckling_of_a_column_A": [-0.64, 0.62], "volume_per_cation_site_A3": 22.98, "by_element": {"Al": {"coordination": 3.9, "bond_A": 1.898, "bader_charge_e": 2.5}, "Sc": {"coordination": 4.0, "bond_A": 2.074, "bader_charge_e": 1.89}, "Lu": {"coordination": 4.0, "bond_A": 2.142, "bader_charge_e": 1.94}, "N": {"coordination": 3.7, "bond_A": 1.93, "bader_charge_e": -2.33}}}, "gap_eV": {"r²SCAN+rVV10": 3.26, "HSE06": 4.12}}}, "changes": {"from": "AlN with Sc on 25% of the cation sites, stress-free", "the barrier to uniform reversal by the layered hexagonal structure, in meV per formula unit": {"r²SCAN+rVV10": 1.2, "r²SCAN": 1.2, "PBEsol": 1.0, "LDA": 1.1, "HSE06": 1.9, "methods_agree_on_the_sign": "too close to tell"}, "the barrier on the lowest free path found, in meV per formula unit": {"r²SCAN+rVV10": 0.1, "r²SCAN": -0.8, "PBEsol": 0.1, "LDA": 1.1, "HSE06": -1.2, "methods_agree_on_the_sign": "too close to tell"}, "the polarisation that reverses by the layered hexagonal structure, in μC/cm²": {"r²SCAN+rVV10": -0.8, "r²SCAN": -0.9, "PBEsol": -0.9, "LDA": -0.9, "methods_agree_on_the_sign": "yes"}}, "r²SCAN+rVV10_structure_at_the_top_by_the_layered_hexagonal_structure": {"cell_A": [[10.143, 0.0, 0.0], [0.0, 11.713, 0.0], [0.0, 0.0, 8.731]], "fractional_positions": {"Al": "0.9962 0.0047 0.9637; 0.1567 0.2511 0.9668; 0.9981 0.1642 0.2162; 0.1653 0.4080 0.2094; 0.9958 0.0031 0.4656; 0.1588 0.2494 0.4621; 0.9965 0.1666 0.7133; 0.1568 0.4129 0.7192; 0.9958 0.4956 0.9551; 0.1615 0.9251 0.2184; 0.9976 0.4935 0.4738; 0.1628 0.7554 0.4658; 0.9951 0.6650 0.7093; 0.1582 0.9200 0.7100; 0.3296 0.1714 0.2137; 0.5001 0.4152 0.2130; 0.5050 0.2496 0.4599; 0.3305 0.4965 0.9622; 0.5069 0.7469 0.9559; 0.5031 0.9195 0.2170; 0.5054 0.7532 0.4728; 0.5073 0.9167 0.7127; 0.8369 0.2494 0.9564; 0.6720 0.1634 0.2239; 0.6714 0.9991 0.4629; 0.8345 0.2461 0.4729; 0.6718 0.1629 0.7075; 0.8342 0.4157 0.7113; 0.6726 0.5046 0.9646; 0.8331 0.7506 0.9531; 0.8373 0.9217 0.2200; 0.6704 0.4992 0.4644; 0.8327 0.7557 0.4760; 0.6743 0.6687 0.7093; 0.8369 0.9196 0.7100", "Sc": "0.1592 0.7543 0.9635; 0.3314 0.9987 0.9680; 0.5076 0.2513 0.9762; 0.3346 0.9999 0.4659; 0.3291 0.1724 0.7178; 0.5089 0.4175 0.7196; 0.3372 0.6675 0.2170; 0.3277 0.4912 0.4672; 0.3324 0.6697 0.7153; 0.6745 0.9968 0.9696; 0.8330 0.4063 0.2194; 0.6662 0.6721 0.2211", "Lu": "0.9966 0.6644 0.2226", "N": "0.9985 0.0041 0.2324; 0.1616 0.2462 0.2278; 0.9998 0.1648 0.4823; 0.1521 0.4071 0.4861; 0.9976 0.0041 0.7296; 0.1492 0.2534 0.7350; 0.9955 0.1676 0.9800; 0.1607 0.4164 0.9761; 0.0096 0.4845 0.2377; 0.1701 0.7660 0.2353; 0.9990 0.6635 0.4879; 0.1526 0.9170 0.4794; 0.9970 0.4992 0.7247; 0.1519 0.7578 0.7237; 0.9847 0.6573 0.9685; 0.1524 0.9261 0.9833; 0.3346 0.0044 0.2280; 0.5029 0.2477 0.2326; 0.3313 0.1811 0.4745; 0.5129 0.4115 0.4771; 0.3328 0.9895 0.7261; 0.5148 0.2427 0.7296; 0.3214 0.1764 0.9849; 0.5041 0.4292 0.9826; 0.3301 0.4835 0.2245; 0.5002 0.7634 0.2392; 0.3326 0.6755 0.4790; 0.5140 0.9147 0.4825; 0.3206 0.4914 0.7336; 0.5151 0.7544 0.7243; 0.3432 0.6627 0.9755; 0.5026 0.9044 0.9815; 0.6686 0.0002 0.2348; 0.8355 0.2347 0.2411; 0.6674 0.1637 0.4767; 0.8313 0.4135 0.4861; 0.6717 0.0003 0.7249; 0.8326 0.2482 0.7218; 0.6836 0.1698 0.9880; 0.8340 0.4125 0.9716; 0.6582 0.4958 0.2310; 0.8290 0.7673 0.2437; 0.6690 0.6648 0.4849; 0.8353 0.9212 0.4829; 0.6828 0.5086 0.7320; 0.8347 0.7549 0.7189; 0.6716 0.6693 0.9730; 0.8481 0.9089 0.9803"}}, "run_times": ["one route's r²SCAN+rVV10 relaxations and elastic bands in our DFT code, with starts and steps from PET-MAD (96 atoms): 483 s on 8 vCPUs (AMD EPYC).", "a search for paths with PET-MAD, and its r²SCAN+rVV10 saddles in our DFT code, 2 runs (96 atoms): 3,316 to 11,123 s each on 8 vCPUs (Intel Xeon).", "r²SCAN+rVV10 single points in our DFT code, with a search for lower electronic states and Bader charges (96 atoms): 786 s on 8 vCPUs (Intel Xeon).", "the phases, bands and saddle relaxed again in r²SCAN, in our DFT code, with steps from PET-MAD (96 atoms): 599 s on 8 vCPUs (Intel Xeon).", "r²SCAN single points in our DFT code, with a search for lower electronic states (96 atoms): 378 s on 8 vCPUs (Intel Xeon).", "the phases, bands and saddle relaxed again in PBEsol, in our DFT code, with steps from PET-MAD (96 atoms): 417 s on 8 vCPUs (Intel Xeon).", "PBEsol single points in our DFT code, with a search for lower electronic states (96 atoms): 67 s on 8 vCPUs (AMD EPYC).", "the phases, bands and saddle relaxed again in LDA, in our DFT code, with steps from PET-MAD (96 atoms): 589 s on 8 vCPUs (Intel Xeon).", "LDA single points in our DFT code, with a search for lower electronic states (96 atoms): 113 s on 8 vCPUs (Intel Xeon).", "HSE06 single points in our DFT code, with a search for lower electronic states (96 atoms): 40 s on one H100.", "r²SCAN+rVV10 single points in our DFT code, with a search for lower electronic states and Berry phases (96 atoms): 597 s on 8 vCPUs (Intel Xeon).", "r²SCAN single points in our DFT code, with a search for lower electronic states and Berry phases (96 atoms): 1,104 s on 8 vCPUs (Intel Xeon).", "PBEsol single points in our DFT code, with a search for lower electronic states and Berry phases (96 atoms): 102 s on 8 vCPUs (AMD EPYC).", "LDA single points in our DFT code, with a search for lower electronic states and Berry phases (96 atoms): 119 s on 8 vCPUs (Intel Xeon)."]}